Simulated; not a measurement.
{"formula": "Rh6Al2B", "space_group": "Fm-3m", "property": "relaxed structure and formation energy", "method": {"name": "r²SCAN", "program": "dft", "known_error": "On alloys and other crystals with few anions or none in our tests, it missed measured formation enthalpies by 0.05 eV per atom and volumes by 1.5% on average. Its competing phases and elements may have used any of our builds. Put on one zero, their energies agreed within 0.13 meV per atom in nine of ten, but about one magnetic run in fifty ended in another state."}, "notes": ["A learned potential took the relaxation's first steps, and DFT finished it. No distortion of lower symmetry was looked for, except any that an order of spins or orbitals brings, so the crystal may be unstable against one.", "The hull is built from a list of measured and predicted phases of these elements, in the same method. Most of those were relaxed by a learned potential and then loosely by DFT, which in a few left the potential's cell as it was.", "In our tests the cohesive energies of 22 transition metals missed by 0.4 eV per atom on average, and a compound carries its elements' errors in proportion.", "The states at the Fermi level are averaged over about 0.1 eV.", "The formation energy is relative to fcc Rh, fcc Al and α-rhombohedral B.", "Our list of phases has no other structure of this formula, so none was compared."], "structure": {"cell": {"a": 7.804}, "sites": [["Rh", "24e", 0.258, 0, 0], ["Al", "8c", 0.25, 0.25, 0.25], ["B", "4a", 0, 0, 0]], "relaxed_in": "r²SCAN", "before_relaxation": {"source": "a calculated one from the Alexandria database", "space_group": "Fm-3m", "cell": {"a": 7.879}, "sites": [["Rh", "24e", 0.2581, 0, 0], ["Al", "8c", 0.25, 0.25, 0.25], ["B", "4a", 0, 0, 0]]}}, "values": {"formation_energy_eV_per_atom": -0.556, "energy_above_hull_meV_per_atom": 68, "cohesive_energy_eV_per_atom": 5.67, "band_gap_eV": 0.0, "states_at_fermi_level_per_eV_per_atom": 0.62, "unenhanced_sommerfeld_coefficient_mJ_per_K2_per_mol_of_atoms": 1.46, "density_g_per_cm3": 9.53, "volume_Å3_per_atom": 13.2, "magnetic_order": "none", "dimensions_of_bonding": 3, "is_polar": false, "nearest_neighbours_Å": {"Rh–B": 2.01, "Rh–Al": 2.76}, "neighbours": {"Rh": "1 B at 2.01 Å, 8 Rh (4 at 2.67 and 4 at 2.85 Å) and 4 Al at 2.76 Å", "Al": "12 Rh at 2.76 Å [cuboctahedron]", "B": "6 Rh at 2.01 Å [BRh₆ octahedron]"}, "shortest_distances_of_other_pairs_Å": {"Al–Al": 3.9}, "lowest_mixture_of_other_formulas": [{"formula": "RhAl", "space_group": "Pm-3m", "share_of_atoms": 0.444, "formation_energy_eV_per_atom": -1.167, "structure_is_from": "the Materials Project"}, {"formula": "Rh2B", "space_group": "P2_1/m", "share_of_atoms": 0.333, "formation_energy_eV_per_atom": -0.316, "structure_is_from": "our own calculations"}, {"formula": "Rh", "share_of_atoms": 0.222}], "energy_above_that_mixture_meV_per_atom": 68}, "notes_on_the_results": {"notes": ["No lower state came from starting with parallel spins. The first, coarse run had moments, which died in the relaxation."]}, "run_times": {"relaxation_and_ground_state": ["The learned potential PET-MAD, first guess at the structure, which DFT may not use (9 atoms): 13 s on 4 vCPUs (AMD EPYC).", "r²SCAN single point, 5 runs (9 atoms): from 5 s (7×7×7 k-mesh, light settings) to 11 s (7×7×7 k-mesh, spin-polarised, light settings) on 4 vCPUs, summing to 41 s.", "r²SCAN relaxation, 2 runs (9 atoms, 7×7×7 k-mesh, spin-polarised, 5 steps): 5 to 6 s each on 16 vCPUs (AMD EPYC).", "r²SCAN single point with band energies (9 atoms, 7×7×7 k-mesh, bands at 72 k-points): 14 s on 4 vCPUs (Intel Xeon).", "Together these used 7.5 vCPU-minutes."]}}